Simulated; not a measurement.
{"formula": "Pb2Cu(OH)4Cl2", "space_group": "P4mm", "property": "refractive index and optical absorption", "method": {"name": "r²SCAN+rVV10 by independent particles, moved to HSE06's gap, without excitons, local fields, phonons or spin–orbit coupling", "program": "dft", "known_error": "We have no test on magnets, and in our tests on 54 other crystals with direct gaps over 1.2 eV, it missed the refractive index measured below the gap by 3% on average."}, "notes": ["The onsets share the error of HSE06's gap. In our tests on nine magnetic oxides of copper, HSE06's gap was always wider than the measured one, by 1.4 eV on average.", "The remaining notes are on the crystal's structure and ground state.", "r²SCAN binds monovalent Cu in oxides too weakly against divalent Cu and the metal, by about 0.1 eV for each Cu atom in our test against measurement. So it makes Cu₂O unstable against CuO and Cu, though the real one is stable. r²SCAN binds monovalent Cu in halides too weakly against divalent Cu and the metal, by 0.3 to 0.5 eV for each Cu atom in our tests against measurement. So it makes the real CuCl, CuBr and CuI unstable, and halides with less Cu too stable.", "Without a U, the gap in r²SCAN+rVV10 of a compound with moments on an open d shell can be several times too narrow.", "r²SCAN+rVV10 can choose the wrong magnetic order, or give one to a crystal that really has none."], "caution": "Some of these results are doubtful; see the notes after them.", "values": {"refractive_index_at_long_wavelengths": 1.86, "electronic_permittivity": 3.46, "refractive_index_at_589_nm": 1.89, "refractive_index_at_589_nm_by_polarisation": {"across c": 1.92, "along c": 1.84}, "birefringence_at_long_wavelengths": 0.064, "birefringence_at_589_nm": 0.074, "abbe_number": 37, "onset_of_direct_absorption_at_1_per_μm_eV": 4.26, "onset_above_band_gap_eV": 0.44, "onset_of_direct_absorption_at_10_per_μm_eV": 4.29, "direct_absorption_at_589_nm_per_μm": 0, "efficiency_of_an_ideal_solar_cell_0.5_μm_thick_by_direct_absorption_percent": 0.0}, "measured": ["The measured refractive index is 1.85, for visible light polarised along c (quoted by the Handbook of Mineralogy).", "The measured refractive index is 1.98, for visible light polarised in the basal plane (quoted by the Handbook of Mineralogy).", "An index that is measured with visible or near-infrared light lies above its long-wavelength limit, and the more so the nearer the light is to the gap.", "Measured: refractive index 1.98 (diaboleite, single crystal).", "Measured: refractive index 1.98 (diaboleite, at 589 nm, in the basal plane).", "Measured: refractive index 1.85 (diaboleite, at 589 nm, along c)."], "structure": {"cell": {"a": 5.838, "c": 5.455}, "sites": [["Pb", "2c", 0.5, 0, 0], ["Cu", "1a", 0, 0, 0.3008], ["O", "4d", 0.235, 0.235, 0.2415], ["H", "4d", 0.3, 0.3, 0.3902], ["Cl", "1a", 0, 0, 0.7623], ["Cl", "1b", 0.5, 0.5, 0.6938]], "relaxed_in": "r²SCAN+rVV10", "starting_structure": "a measured one from the Crystallography Open Database"}, "ground_state": {"method": "r²SCAN+rVV10", "program": "dft", "energy_above_hull_meV_per_atom": 5, "magnetic_order": "antiferromagnetic"}, "notes_on_the_results": {"notes": ["Every transition is moved up by 2.23 eV, which makes the least direct gap 3.82 eV, as in HSE06. That is also its band gap.", "The transition across r²SCAN+rVV10's least direct gap is forbidden or nearly so: its Kane energy 2|p|²/m is under 0.01 eV. No transition at that point up to 3.0 eV higher has a mean Kane energy of 1 eV.", "Direct absorption that is under 1 per μm, but can still matter in a thick piece, begins at the least direct gap of 3.82 eV.", "The polarisations' onsets lie close together: their spread, from where one reaches 1 per μm to where all do, is 0.07 eV.", "Up to 11 eV, the mean ε₂, smoothed, has 5 peaks, of which the lowest in energy and the most prominent are 0.84 at 4.3 eV, 1.4 at 6.1 eV, 5.2 at 7.6 eV and 5.9 at 9.2 eV.", "The shift exceeds the gap that it corrects, so the strength of the absorption near the edge is uncertain. Where that absorption is strong, the index is uncertain too, even at long wavelengths. In a magnet one shift for all transitions is crude, and those within an ion's own shell, which colour many such crystals, are missing. If p, d or f levels of Pb form a band edge, spin–orbit coupling mixes them, which can brighten a weak or forbidden transition, though not one that parity forbids."]}, "run_times": {"this_property": ["HSE06 single point with band energies (26 atoms, 3×3×3 k-mesh, bands at 6 k-points, spin-polarised): 1.7 min on 16 vCPUs (AMD EPYC).", "r²SCAN+rVV10 single point with independent-particle optics, 2 runs (26 atoms, 5×5×5 k-mesh, spin-polarised): 47 s (1 k-point for the optics, 38 empty bands) and 4.3 min (79 empty bands) on 16 vCPUs (AMD EPYC).", "Together these used 1.8 vCPU-hours."]}}